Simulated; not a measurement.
{"formula": "Y5Co3", "space_group": "I4/mcm", "property": "magnetic ground state among collinear orders", "method": {"name": "r²SCAN", "program": "dft", "known_error": "On metals of V to Ni other than oxides and halides in our tests, it told rightly whether a magnet has a net moment or is an antiferromagnet in 82 of 96, made strong magnets' net moments 14% too large on average, and gave moments to 13 of 22 that have no magnetic order. Its competing phases and elements may have used any of our builds. Put on one zero, their energies agreed within 0.13 meV per atom in nine of ten, but about one magnetic run in fifty ended in another state."}, "notes": ["The moments are spins alone, and a site's is that within a sphere whose radius is about 0.4 of its atom's shortest bond.", "A label such as Y1 counts that element's sites, in the structure's order.", "Moments that are too large can reverse the polarisation's sign, as they do in iron.", "r²SCAN puts the magnetic metals Cr, Fe and Co too low in energy beside many of their compounds, so one that has been made can seem unstable, most of all where that element is among its competing phases.", "In our tests r²SCAN made most magnetic metals' net moments too large, a few by over half. A weak moment can be several times too large, and even a large one may not be real."], "caution": "Some of these results are doubtful; see the notes after them.", "values": {"magnetic_order": "ferrimagnetic", "kind_of_order_is_decided_in_this_method": true, "net_moment_μB_per_formula_unit": 1.05, "magnetisation_T": 0.066, "site_moments_μB": {"Y1": -0.18, "Y2": 0.03, "Co1": -1.34, "Co2": 1.23}, "spin_polarisation_at_fermi_level_percent": -4, "list_of_orders": [{"order": "the ground state's order (spins opposed in none of the Co2–Co2 pairs at 2.16 Å, none at 4.05 Å, all of the Co1–Co2 pairs at 4.69 Å and none of the Co1–Co1 pairs at 4.98 Å)", "energy_meV_per_magnetic_atom": -35}, {"order": "spins opposed in none of the Co2–Co2 pairs at 2.16 Å, none at 4.05 Å, half of the Co1–Co2 pairs at 4.69 Å and all of the Co1–Co1 pairs at 4.98 Å", "energy_meV_per_magnetic_atom": -28}, {"order": "spins opposed in none of the Co2–Co2 pairs at 2.16 Å, none at 4.05 Å, half of the Co1–Co2 pairs at 4.69 Å and none of the Co1–Co1 pairs at 4.98 Å", "energy_meV_per_magnetic_atom": -24}, {"order": "parallel spins on Co1 and Co2", "energy_meV_per_magnetic_atom": 0}, {"order": "spins opposed in all of the Co2–Co2 pairs at 2.16 Å, all of the Co1–Co2 pairs at 4.69 Å and half of the Co1–Co1 pairs at 4.98 Å (0.5 to 1.3 μB on only 2/3 of the Co)", "energy_meV_per_magnetic_atom": 29}]}, "structure": {"cell": {"a": 7.139, "c": 14.472}, "sites": [["Y", "4c", 0, 0, 0], ["Y", "16l", 0.1764, 0.6764, 0.1458], ["Co", "4a", 0, 0, 0.25], ["Co", "8h", 0.3924, 0.8924, 0]], "relaxed_in": "r²SCAN", "starting_structure": "a calculated one from the Alexandria database"}, "ground_state": {"method": "r²SCAN", "program": "dft", "energy_above_hull_meV_per_atom": 72}, "notes_on_the_results": {"notes": ["By their coarse meshes of k-points, the list's energies can be several meV off.", "The polarisation is averaged over about 0.1 eV, and is negative since it favours the minority spin.", "Spins are parallel out to 4.11 Å, and opposed in all of the Co1–Co2 pairs at 4.64 Å and in none of the Co1–Co1 pairs at 5.05 Å.", "This is the lowest state found from 20 collinear starts. The list's distances and energies, per Co, are from rougher runs with fewer k-points, on the structure relaxed from parallel spins. With the two compared states relaxed and with the full k-points, this state lies 44 meV per Co below the state whose large Co spins are parallel. The list leaves out further states, from −23 up."]}}